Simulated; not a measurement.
{"step": "H in the O vacancy → the vacancy + H on a nearby anion, in a cell of charge +1", "site": "a vacancy of O", "place": "5.9 Å into the monoclinic HfO₂ from interface 2, monoclinic HfO₂(001) over amorphous SiO₂", "stack": "monoclinic HfO₂(001) on amorphous SiO₂", "series": ["the step H in the O vacancy → the vacancy + H on a nearby anion, in a cell of charge +1, at the O vacancy of monoclinic HfO₂ in a stack of monoclinic HfO₂(001) on amorphous SiO₂, by its depth at interface 2, monoclinic HfO₂(001) over amorphous SiO₂"], "model": "The clean cell has 267 atoms and is 11.5 × 11.6 Å in the plane. It repeats 13 Å of monoclinic HfO₂ and 14 Å of amorphous SiO₂, with no vacuum. The periodic stack has 13 Å of monoclinic HfO₂(001), at its own lattice, and 14 Å of amorphous SiO₂, with two abrupt interfaces and no hydrogen. The glass was melted and quenched between the crystal's faces, with springs to keep the crystal whole, on the learned potential NEP89, and then annealed on the learned potential PET-MAD, while a restraint kept the layers from polarising along the normal. This one was chosen from 8 that r²SCAN relaxed, by their energies, gaps, built-in fields and odd coordinations. r²SCAN aged it by keeping whichever of 377 local disturbances lowered it, and relaxed its atoms and its period. It is one model of many possible local structures.", "method": "Plane-wave PAW DFT in our DFT code, with waves that fade out about a cutoff of 510 eV and end at 561, the one k-point (¼, ¼, ¼) and 0.01 eV of Gaussian smearing. A model of springs sketched routes for this step, with its possible partners and the sides from which they meet. A learned potential followed those, and proposed 4 routes. The meta-GGA r²SCAN took a single point at each one's top, and relaxed the ends of each, with all atoms free in a fixed lattice. It ran a climbing-image nudged elastic band of five inner images on 1 of them. The screened hybrid HSE06 then relaxed that route's ends and band again. The values in the double range-separated hybrid HISS are single points on HSE06's structures. A charge's periodic images are removed by this study's own solution of Komsa and Pasquarello's model for layered dielectrics. A band edge is the bulk's in the same functional, lined up by the potential in its layer. Every functional's start, top and end were solved with a search for lower electronic states. This is one step at one site of one model, and another mechanism can be lower. The energies have no vibrations, tunnelling or temperature.", "known_errors": "Against 10 measured activation energies of H₂'s reaction with dangling bonds and of the H's loss, with zero-point terms, HSE06 was 0.35 eV off on average (16% of their size). That missed our marks, but beat predicting no change between like cases. The others' mean misses were: HISS 0.36 eV (17%), r²SCAN 0.39 eV (18%). At the Si and Ge of a channel, its barriers counted from H₂ in the gas were on average 0.33 eV too low (21%), and its energies to free an H atom 0.48 eV too high (18%). Some of the measured barriers count from H₂ dissolved in the oxide, which could move that first error by 0.1 eV (6%) either way. Those are all in Si, SiGe, SiC or SiO₂, and no other material's, passivant's or step's energy was checked. In 162 cases drawn at random, a wider search from another seed found a top over 0.1 eV lower in r²SCAN for 11, by up to 1.05 eV (65% of its barrier). In 124 cases, VASP's r²SCAN barrier on the same structures differed by 0.01 eV on average (0.9%).", "notes": ["In HSE06 and r²SCAN the end lies under 0.03 eV below the top, and so is hardly a minimum.", "In r²SCAN another route's end, with the products placed otherwise, lies 0.24 eV under this one's, so the barrier from there is that much higher."], "conventions": "The reaction energy is the end's less the start's. Each is this route's own local minimum, with the reactants or the products side by side, and their lowest form can lie well under it. Atoms keep their numbers in the clean stack, but for added ones and the site's own H, which follow those, and z runs across the layers. Each near atom is given in one periodic image, so a bond may cross the cell's edge. An IAO charge is an atom's charge in our DFT code's intrinsic atomic orbitals. This thin cell's gap is wider than the bulk's, so it can hold a carrier on atoms that it would leave in a thick layer.", "bonds_in_HSE06": {"broken": ["Hf20–H268", "Hf21–H268", "Hf29–H268"], "formed": ["O100–H268"]}, "barrier_eV": {"HSE06": 3.23, "HISS": 3.39, "r²SCAN": 3.35}, "reverse_barrier_eV": {"HSE06": 0.01, "HISS": 0.03, "r²SCAN": 0.01}, "reaction_energy_eV": {"HSE06": 3.21, "HISS": 3.36, "r²SCAN": 3.34}, "agreement_of_the_functionals": {"spread_of_the_barrier": "0.16 eV, or 5% of HSE06's barrier", "all_give_the_reaction_energy_one_sign": true}, "paths": {"HSE06": {"distance_along_it_angstrom": [0.0, 0.44, 1.01, 1.44, 1.94, 2.44, 2.81], "uncorrected_energy_eV": [0.0, 0.13, 0.91, 2.24, 3.15, 3.22, 3.21], "lengths_angstrom": {"Hf20–H268": [2.16, 2.15, 2.08, 2.05, 2.16, 2.36, 2.54], "Hf21–H268": [2.09, 2.23, 2.59, 2.78, 3.09, 3.57, 3.9], "Hf29–H268": [2.19, 2.15, 2.22, 2.45, 2.72, 2.85, 3.0], "O100–H268": [2.68, 2.49, 2.04, 1.57, 1.05, 0.99, 0.98]}}, "r²SCAN": {"distance_along_it_angstrom": [0.0, 0.44, 0.96, 1.48, 2.01, 2.52, 2.79], "uncorrected_energy_eV": [0.0, 0.13, 0.75, 2.2, 3.24, 3.34, 3.33], "lengths_angstrom": {"Hf20–H268": [2.16, 2.15, 2.09, 2.05, 2.17, 2.4, 2.54], "Hf21–H268": [2.09, 2.23, 2.61, 2.85, 3.18, 3.65, 3.89], "Hf29–H268": [2.18, 2.15, 2.15, 2.41, 2.72, 2.88, 2.99], "O100–H268": [2.69, 2.48, 2.14, 1.6, 1.06, 0.99, 0.98]}}}, "hydrogen's_vibrations_in_r²SCAN": {"moving_atoms_with_all_others_held": ["H268"], "harmonic_modes_per_cm": {"start": [758, 1157, 1335], "top": [119, 1083, 3224], "end": [566, 1009, 3351]}, "note": "The top's unstable mode needs atoms that are held here, so it isn't among these, and the top's zero-point term keeps a mode too many.", "zero_point_energy_to_add_eV": {"barrier": {"H": 0.073, "D": 0.052}, "reverse_barrier": {"H": -0.031, "D": -0.022}, "reaction_energy": {"H": 0.104, "D": 0.073}}}, "rates": {"about": "Estimates as (kT/h) exp(−barrier/kT), with any zero-point term above, and with no entropy or tunnelling. They are for atoms that already lie as at that end, so the supply of a reactant isn't in them. A barrier under 0.15 eV has none, nor has a path with no top between its ends, or an end that is held or that lies over a dip. The isotope ratio is from the harmonic partition functions of the modes above. An error of 0.1 eV is a factor of 18 at 125 °C, and of 6 at 400 °C.", "forward at 125 °C": {"log10_per_second": {"HSE06": -28.9, "HISS": -30.9, "r²SCAN": -30.4}, "spread_in_decades": 2.0, "rate_over_that_with_D_for_every_moving_H": 0.4}, "forward at 400 °C": {"log10_per_second": {"HSE06": -11.6, "HISS": -12.8, "r²SCAN": -12.5}, "spread_in_decades": 1.2, "rate_over_that_with_D_for_every_moving_H": 0.6}}, "electrons_in_HSE06": {"gap of monoclinic HfO₂, eV": 5.68, "start": {"iao_charges": {"H268": -0.33, "Hf29": 1.51, "Hf21": 1.5, "Hf20": 1.51, "O100": -0.76}, "localised orbitals over the valence edge of monoclinic HfO₂": [{"eV": 5.68, "spin": "both", "filling": 0.0, "largest_shares": {"Hf21": 0.1, "Hf29": 0.08, "H268": 0.05, "Hf20": 0.04}}]}, "top": {"iao_charges": {"H268": 0.34, "Hf29": 1.29, "Hf21": 1.32, "Hf20": 1.32, "O100": -0.73}, "localised orbitals over the valence edge of monoclinic HfO₂": [{"eV": 3.16, "spin": "both", "filling": 1.0, "largest_shares": {"Hf21": 0.2, "Hf29": 0.19, "Hf20": 0.16, "H268": 0.12}}, {"eV": 5.47, "spin": "both", "filling": 0.0, "largest_shares": {"Hf29": 0.17, "H268": 0.1, "Hf20": 0.07, "O76": 0.05}}]}, "end": {"iao_charges": {"H268": 0.37, "Hf29": 1.29, "Hf21": 1.31, "Hf20": 1.32, "O100": -0.73}, "localised orbitals over the valence edge of monoclinic HfO₂": [{"eV": 3.24, "spin": "both", "filling": 1.0, "largest_shares": {"Hf21": 0.22, "Hf29": 0.2, "Hf20": 0.18, "H268": 0.05}}, {"eV": 5.57, "spin": "both", "filling": 0.0, "largest_shares": {"Hf29": 0.16, "H268": 0.07, "Hf20": 0.06, "Hf13": 0.05}}]}}, "ends_in_HSE06": {"start": [{"atom": "H268", "bonds_angstrom": {"Hf21": 2.093, "Hf20": 2.163, "Hf29": 2.19}, "bond_angles_degrees": [107.4, 108.7, 142.4]}, {"atom": "Hf29", "bonds_angstrom": {"O56": 2.031, "O81": 2.084, "O79": 2.104, "O76": 2.126, "O69": 2.154, "O70": 2.162, "H268": 2.19}}, {"atom": "Hf21", "bonds_angstrom": {"O54": 2.021, "O62": 2.078, "O86": 2.08, "O64": 2.082, "H268": 2.093, "O73": 2.219, "O75": 2.328}}, {"atom": "Hf20", "bonds_angstrom": {"O101": 2.054, "O100": 2.055, "O86": 2.067, "O76": 2.121, "H268": 2.163, "O120": 2.196, "O65": 2.244}}, {"atom": "O100", "bonds_angstrom": {"Hf20": 2.055, "Hf15": 2.074, "Hf9": 2.14}, "bond_angles_degrees": [102.6, 109.3, 147.5]}], "end": [{"atom": "H268", "bonds_angstrom": {"O100": 0.977}}, {"atom": "Hf29", "bonds_angstrom": {"O56": 2.045, "O81": 2.064, "O76": 2.143, "O70": 2.167, "O69": 2.209, "O79": 2.262}}, {"atom": "Hf21", "bonds_angstrom": {"O54": 2.01, "O86": 2.077, "O62": 2.086, "O64": 2.172, "O73": 2.345, "O75": 2.395}}, {"atom": "Hf20", "bonds_angstrom": {"O86": 2.041, "O101": 2.091, "O76": 2.101, "O65": 2.14, "O100": 2.222, "O120": 2.232}}, {"atom": "O100", "bonds_angstrom": {"H268": 0.977, "Hf15": 2.183, "Hf20": 2.222, "Hf9": 2.27}, "bond_angles_degrees": [86.0, 96.2, 97.5, 102.9, 108.1, 148.2]}]}, "near_atoms_in_HSE06_angstrom": {"start": {"H268": [-0.56, -1.18, 1.68], "O100": [-0.59, -0.41, -0.89], "O84": [0.19, 2.22, 0.17], "Hf15": [-1.53, 1.41, -0.57], "Hf20": [-0.11, -2.26, -0.14], "O107": [1.98, 0.81, -1.43], "O76": [1.65, -1.83, 0.96], "Hf9": [0.54, -0.05, -2.67], "O120": [1.41, -1.81, -1.66], "O69": [2.54, 0.58, 1.12], "Hf29": [1.32, -0.47, 2.56], "O75": [-2.77, 0.38, 0.83], "O128": [-0.56, 1.7, -2.44], "O56": [0.22, 1.23, 2.74], "Hf13": [2.96, -0.79, -0.49], "O86": [-2.09, -2.53, 0.37], "Hf21": [-2.57, -1.54, 2.13], "O115": [-3.2, 0.54, -1.82], "O217": [-1.27, -0.85, -3.69], "O101": [-0.21, -3.88, -1.4], "O62": [-2.45, 0.11, 3.4], "O65": [0.18, -4.05, 1.19], "O81": [0.08, -0.91, 4.18], "O127": [-2.69, -2.79, -2.2], "O54": [-2.0, -3.27, 3.0]}, "top, those over 0.1 Å from the start": {"H268": [0.0, 0.0, 0.0], "O100": [-0.53, -0.31, -0.77], "Hf15": [-1.65, 1.55, -0.57], "Hf20": [-0.05, -2.36, -0.04], "O76": [1.75, -1.9, 0.96], "Hf29": [1.21, -0.54, 2.52], "Hf21": [-2.42, -1.53, 2.12]}, "end, those over 0.1 Å from the start": {"H268": [0.2, 0.18, -0.21], "O100": [-0.47, -0.28, -0.75], "Hf15": [-1.65, 1.55, -0.56], "Hf20": [-0.06, -2.34, -0.03], "O76": [1.75, -1.89, 0.95], "Hf29": [1.2, -0.54, 2.52], "Hf21": [-2.42, -1.53, 2.12]}}, "other_routes_in_r²SCAN": ["Its end relaxed to the start's bonds, or most of the way."], "run_times": ["r²SCAN relaxation in our DFT code (267 atoms): 128 s on 16 vCPUs (AMD EPYC).", "r²SCAN single point with a search for lower states in our DFT code, 4 runs (267 atoms): 174 to 812 s each on 32 vCPUs (AMD EPYC, Intel Xeon).", "sketches of the reaction's routes from a model of springs: 3 s on 2 vCPUs (Intel Xeon).", "searches for saddles and their ends with a learned potential, and not DFT (267 atoms): 40 s on one shared H100.", "r²SCAN single point in our DFT code, 4 runs (267 atoms): 84 to 110 s each on 16 vCPUs (AMD EPYC, Intel Xeon).", "r²SCAN relaxation of a reaction's end in our DFT code, 8 runs (267 atoms): 104 to 378 s each on 16 vCPUs (AMD EPYC, Intel Xeon).", "r²SCAN elastic band in our DFT code (267 atoms): 868 s on 32 vCPUs (Intel Xeon).", "HSE06 relaxation in our DFT code (267 atoms): 445 s on 32 vCPUs (AMD EPYC).", "HSE06 single point with a search for lower states in our DFT code (267 atoms): 61 s on one H200.", "HSE06 relaxation of a reaction's end in our DFT code, 2 runs (267 atoms): 335 to 390 s each on 32 vCPUs (AMD EPYC).", "HSE06 elastic band in our DFT code (267 atoms): 121 s on one H100.", "HSE06 single point with a search for lower states in our DFT code, 3 runs (267 atoms): 64 to 71 s each on one H100.", "HISS single point with a search for lower states in our DFT code, 3 runs (267 atoms): 82 to 91 s each on one H100.", "HISS single point with a search for lower states in our DFT code (267 atoms): 89 s on one H200.", "r²SCAN displacements of hydrogen in our DFT code, 3 runs (267 atoms): 389 to 536 s each on 16 vCPUs (AMD EPYC, AMD EPYC 9755)."]}